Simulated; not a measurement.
{"formula": "Ni4Pt3", "space_group": "Immm", "property": "magnetic ground state among collinear orders", "method": {"name": "r²SCAN", "program": "dft", "known_error": "On metals of V to Ni other than oxides and halides in our tests, it told rightly whether a magnet has a net moment or is an antiferromagnet in 82 of 96, made strong magnets' net moments 14% too large on average, and gave moments to 13 of 22 that have no magnetic order. Its competing phases and elements may have used one too. Put on one zero, their energies agreed within 0.13 meV per atom in nine of ten, but about one magnetic run in fifty ended in another state."}, "notes": ["The moments are spins alone, and a site's is that within a sphere whose radius is about 0.4 of its atom's shortest bond.", "A label such as Ni1 counts that element's sites, in the structure's order.", "The values with spin–orbit coupling rest on a further run, with no atom moved and the spins started along c. All the others leave it out.", "Moments that are too large can reverse the polarisation's sign, as they do in iron.", "In our tests r²SCAN made most magnetic metals' net moments too large, a few by over half. A weak moment can be several times too large, and even a large one may not be real."], "caution": "Some of these results are doubtful; see the notes after them.", "structure": {"cell": {"a": 2.695, "b": 3.571, "c": 18.591}, "sites": [["Ni", "4i", 0, 0, 0.283], ["Ni", "4i", 0, 0, 0.4267], ["Pt", "2a", 0, 0, 0], ["Pt", "4i", 0, 0, 0.1464]], "relaxed_in": "r²SCAN", "starting_structure": "a calculated one from the Alexandria database"}, "values": {"magnetic_order": "ferromagnetic", "kind_of_order_is_decided_in_this_method": true, "net_moment_μB_per_formula_unit": 4.58, "magnetisation_T": 0.6, "site_moments_μB": {"Ni1": 0.91, "Ni2": 0.94, "Pt1": 0.4, "Pt2": 0.4}, "spin_polarisation_at_fermi_level_percent": -67, "with_spin_orbit": {"sizes_of_spin_moments_μB": {"Ni": 0.9, "Pt": 0.39}, "net_spin_moment_μB_per_formula_unit": 4.47}, "without_it_on_the_same_k_points": {"sizes_of_spin_moments_μB": {"Ni": 0.93, "Pt": 0.4}, "net_spin_moment_μB_per_formula_unit": 4.62}, "list_of_orders": [{"order": "parallel spins", "energy_meV_per_magnetic_atom": 0}, {"order": "spins opposed in all of the Ni1–Pt2 pairs at 2.54 Å, all of the Ni1–Ni1 pairs at 2.55 Å, none of the Ni1–Ni2 pairs at 2.67 Å and none of the Ni2–Ni2 pairs at 2.72 Å", "energy_meV_per_magnetic_atom": 58}, {"order": "spins opposed in none of the Ni1–Ni1 pairs at 2.55 Å, all of the Ni1–Ni2 pairs at 2.67 Å and none of the Ni2–Ni2 pairs at 2.72 Å (0.3 μB on only 1/3 of the Pt)", "energy_meV_per_magnetic_atom": 65}]}, "ground_state": {"method": "r²SCAN", "program": "dft", "energy_above_hull_meV_per_atom": 6}, "notes_on_the_results": {"notes": ["By their coarse meshes of k-points, the list's energies can be several meV off.", "The polarisation is averaged over about 0.1 eV, and is negative since it favours the minority spin.", "This is the lowest state found from 36 collinear starts. The list's distances and energies, per Ni, are from rougher runs with fewer k-points, on the structure relaxed from parallel spins. With the two compared states relaxed and with the full k-points, the best other state lies 52 meV per Ni higher. The list leaves out further states, from +72 up."]}}